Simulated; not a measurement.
{"formula": "Co0.5Ir0.5Al", "space_group": "Pm-3m", "property": "random alloy", "of": {"alloy": "Co1-xIrxAl", "x": 0.5}, "method": {"name": "r²SCAN on a special quasirandom cell of 60 atoms, at 0 K and without the entropy of mixing", "program": "The DFT code, and icet 4.0 for the arrangement", "known_error": "We have no test on such alloys, and in our tests on eight alloys of two metals, the mixing energy missed the measured or fitted one by 17 meV per atom on average, and by 48 in Cu–Au."}, "notes": ["The cell's spins were started in the antiferromagnetic order that was found for CoAl. No other start was tried, so a lower state may exist, and a real alloy's spins may be disordered. The mixing energy is taken from each end member's own lowest state, which for IrAl has no moments.", "In our tests on metals, r²SCAN made strong magnets' moments 14% too large on average, and gave moments to many that have no magnetic order, which can also shift a mixing energy.", "The distances are means over each shared site's 8 nearest atoms.", "The formation energy is relative to ferromagnetic fcc Co (lower in r²SCAN than its usual form), fcc Ir and fcc Al.", "r²SCAN puts the magnetic metals Cr, Fe and Co too low in energy beside many of their compounds, so one that has been made can seem unstable, most of all where that element is among its competing phases. In our tests, the formation energies of CoSb, Co₂P, Zr₂Co, HfCo₂, FeGe, FeSi and Cr₃Si lay about 0.1 to 0.2 eV per atom above measured ones, but those of Pt's alloys with Cr or Fe (CrPt₃, FePt, FePt₃ and Fe₃Pt) lay about as far below."], "values": {"mixing_energy_meV_per_atom": -3.0, "interaction_parameter_eV_per_shared_site": -0.024, "formation_energy_eV_per_atom": -0.79, "net_spin_moment_μB_per_atom": null, "mean_sizes_of_spin_moments_in_atomic_spheres_μB": {"Co": 0.78}, "density_g_per_cm3": 10.1, "volume_Å3_per_atom": 12.55, "volume_above_vegards_law_percent": 1.5, "mean_nearest_neighbour_distances_Å": {"Co–Al": 2.51, "Ir–Al": 2.56}}, "structure": {"cell": {"a": 2.928}, "sites": [[{"Co": 0.5, "Ir": 0.5}, "1a", 0, 0, 0], ["Al", "1b", 0.5, 0.5, 0.5]], "relaxed_in": "r²SCAN", "starting_structure": "one between the relaxed CoAl and IrAl, both begun in the structure of CoAl, which is a calculated one from the Materials Project"}, "ground_state": {"method": "r²SCAN", "program": "dft", "energy_above_hull_meV_per_atom": 26}, "notes_on_the_results": {"notes": ["Among measured and predicted phases the hull is of CoIrAl2 (Fm-3m), and lies 29 meV per atom below the end members in this structure, from which the mixing energy is taken.", "The mixing energy takes the end members on the cell's own k-points, and would be −3.2 meV per atom with them on their usual meshes. In our tests on small cells of metals, the k-points left errors of up to 4 meV per atom in the mixing energy.", "Of its spins, 1 of the 15 on Co ended reversed.", "The cell's net moment of 0.04 μB per atom doesn't count as a value, since it depends on how this one arrangement shares the atoms between the two directions of spin.", "The structure is the supercell's average, in CoAl's symmetry, and the atoms lie up to 0.10 Å from its sites. A learned potential took the relaxation's first steps, and DFT finished it.", "The crystal lies 26 meV per atom above another structure of this formula, one from the Materials Project in space group Fm-3m. That structure has a formation energy of −0.816 eV per atom and 12.6 Å³ per atom, and is listed with 4 atoms in its primitive cell. On its own mesh of k-points, that structure's gap is zero in r²SCAN."]}, "run_times": {"this_property": ["r²SCAN single point, 8 runs: from 2 s (2 atoms, 500 k-points, spin-polarised) to 9 s (4 atoms, 1,728 k-points, spin-polarised, light settings) on 4 vCPUs, summing to 44 s.", "r²SCAN single point (4 atoms, 2,100 k-points, spin-polarised): 17 s on 16 vCPUs (AMD EPYC).", "r²SCAN relaxation, 5 runs (spin-polarised): from 8 s (2 atoms, 4,000 k-points, 6 steps) to 39 s (4 atoms, 5,488 k-points, 5 steps) on 4 vCPUs, summing to 82 s.", "r²SCAN single point with band energies (4 atoms, 5,488 k-points, bands at 405 k-points, spin-polarised): 30 s on 4 vCPUs (Intel Xeon Platinum 8259CL).", "The learned potential PET-MAD, first guess at the structure, which DFT may not use (2 atoms): 13 s on 4 vCPUs (AMD EPYC).", "r²SCAN single point, 5 runs (2 atoms): from 4 s (2,916 k-points, light settings) to 32 s (4,200 k-points) on 4 vCPUs (AMD EPYC), summing to 51 s.", "r²SCAN single point (60 atoms, 140 k-points, spin-polarised): 10 min on 16 vCPUs (AMD EPYC).", "r²SCAN relaxation, 2 runs (2 atoms, 5 steps): 8 s (3,456 k-points) and 10 s (8,788 k-points) on 4 vCPUs (AMD EPYC).", "r²SCAN relaxation (60 atoms, 60 k-points, spin-polarised, 5 steps): 7.7 min on 16 vCPUs (AMD EPYC).", "r²SCAN single point with band energies (2 atoms, 1,458 k-points, bands at 288 k-points): 3 s on 4 vCPUs (Intel Xeon 6975P-C).", "The learned potential PET-OMat, relaxations of the shaken end members, with the choice of their supercell (60 atoms): 17 s on 4 vCPUs (AMD EPYC).", "icet and the learned potential PET-OMat, search for a special quasirandom structure, and its relaxation to start DFT from (60 atoms): 26 s on 4 vCPUs (AMD EPYC).", "Together these used 5.2 vCPU-hours.", "Its runs, timed or not, include those on its pure end members."]}}